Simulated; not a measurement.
{"formula": "SrO", "space_group": "Fm-3m", "property": "the optical frequencies, with the atoms that move in each", "method": {"name": "lattice dynamics at Γ, starting from the crystal as relaxed in PBE+D3", "program": "our DFT code", "run_in": "PBE+D3", "as_run": ["Our DFT code calculated the vibrations at Γ by perturbation theory in PBE+D3, for the relaxed crystal."], "in_general": "The harmonic frequencies at the zone centre of the primitive cell are calculated in the ground state's own method and magnetic order, for a metal or an insulator. They leave out the longitudinal shift, anharmonicity and the rest of the zone, so they can't show that a crystal is stable. Against 15 or more crystals' measurements, r²SCAN's and HSE06's highest frequency was typically 2 or 3% off, more if soft. Our DFT code gives the force constants, or VASP the forces on displaced atoms, from which our own scripts take them. The scripts impose the crystal's symmetry and the acoustic sum rule, and find the modes."}, "notes": ["Our DFT code calculated the vibrations at Γ by perturbation theory in PBE+D3, for the relaxed crystal."], "values": {"lowest_optical_vibration_at_Γ_in_cm⁻¹": 205, "highest_vibration_at_Γ_without_the_longitudinal_shift_in_cm⁻¹": 205}, "structure": {"cell": {"a": 5.149}, "sites": [["Sr", "4a", 0, 0, 0], ["O", "4b", 0.5, 0.5, 0.5]], "relaxed_in": "PBE+D3", "starting_structure": "a measured one from the Crystallography Open Database"}, "notes_on_the_results": {"notes": ["Optical vibrations at Γ in cm⁻¹: 205 (×3). Its kinetic energy is 85% O and 15% Sr. In a polar crystal these are the transverse frequencies.", "Each element's frequency in cm⁻¹, if one of its atoms moved in every primitive cell, all in step, with the other atoms held, as a root mean square over sites and directions: Sr 81 and O 189. That leaves out the forces between an atom and its own copies, the nearest 3.6 Å away, so an atom that moved alone could be far faster. The root mean square of all the frequencies at Γ, with the three acoustic ones as zero, is 145 cm⁻¹."]}, "run_times": {"this_calculation": ["Our DFT code, PBE+D3 DFPT Γ-point phonons with their ground state (2 atoms, 7×7×7 k-mesh): 2 s on 4 vCPUs (Intel Xeon)."]}}